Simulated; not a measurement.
{"formula": "TiO2", "space_group": "I4_1/amd", "property": "a dopant's or impurity's charge states, levels and formation energy", "of": {"defect": "interstitial Co"}, "series": ["Guests between the atoms in TiO2 (I4_1/amd)", "Co between the atoms in different crystals"], "results": {"r²SCAN": {"method": {"name": "r²SCAN supercell at one k-point, searched from several starting structures in PBEsol, corrected for its size, and set against HSE06's band edges, with the energies of the states that are stable or nearly so from a larger supercell of 144 atoms", "program": "VASP 6.6.1 for the supercells and the alignment of the band edges, and our DFT code for the host's permittivities, gap in HSE06 and competing phases, with our own scripts for the search, the relaxations and the size correction", "known_error": "As it's run here, against 10 measured levels of interstitials (all in Si or Ge), this method was 0.08 eV off on average, or 7% of the gap (18% at worst), where guessing mid-gap is 27% off. Any that it didn't find in the gap (2) count as at its edge. That passed our mark. The tests of the method as it's run here weren't blind: the calculation, and our rules for which values count, were refined after results on those cases had been seen, though nothing was fitted to them. Formation energies were checked only for 8 interstitial 3d metals in Si, and were 0.43 eV (16%) from measured ones on average, and mostly too low.", "formation_energies": "They are VASP's, all lowered by 0.24 eV, which is our DFT code's difference from it on single points at a charge of +3, each with its own elements. That is because VASP's PAW files here are lighter. At a charge of +5 the shifted energy still lies about 0.23 eV above our DFT code's."}, "values": {"host_band_gap_in_HSE06_eV": 3.63, "stable_charges": [5, 4, 3, 2, 1, 0], "further_charges_may_be_stable": true, "transition_levels": [{"charges": "+5/+4", "above_valence_band_eV": 0.52, "below_conduction_band_eV": 3.11}, {"charges": "+4/+3", "above_valence_band_eV": 1.11, "below_conduction_band_eV": 2.52}, {"charges": "+3/+2", "above_valence_band_eV": 2.11, "below_conduction_band_eV": 1.52}, {"charges": "+2/+1", "above_valence_band_eV": 3.02, "below_conduction_band_eV": 0.61}, {"charges": "+1/0", "above_valence_band_eV": null, "below_conduction_band_eV": null}], "formation_energy_with_fermi_level_at_valence_band_top_eV": {"+5": -8.84, "+4": -8.32, "+3": -7.21, "+2": -5.1, "+1": -2.08, "0": null}, "formation_energy_with_fermi_level_in_mid_gap_eV": -1.77, "growth_for_these_energies": {"favours_the_defect": "most", "chemical_potentials_from_elements_at_0_K_eV": {"Co": 0.0}, "in_equilibrium_with": ["elemental Co"]}, "unpaired_electrons": {"+5": null, "+4": null, "+3": 2, "+2": 3, "+1": 2}, "capture_of_a_carrier": {"charge_before": 2, "captures": "hole", "zero_phonon_line_eV": 2.11, "relaxation_energy_eV": 1.14, "mean_phonon_energy_meV": 60, "huang_rhys_factor": 19.0, "classical_barrier_to_nonradiative_capture_eV": 0.21, "emission_peak_if_radiative_eV": 0.97, "emission_width_at_300_K_eV": 0.68}}, "bader_charges": {"method": "Bader's partition of r²SCAN's density in our DFT code, on VASP's structures and spins, in units of e. They are usually much smaller than formal charges.", "by_the_cell's_charge": {"+5": {"guest": 1.67, "nearest_neighbours": [{"element": "O", "count": 5, "mean_charge": -1.02, "in_the_perfect_crystal": -1.19}]}, "+4": {"guest": 1.68, "nearest_neighbours": [{"element": "O", "count": 5, "mean_charge": -1.12, "in_the_perfect_crystal": -1.19}]}, "+3": {"guest": 1.49, "nearest_neighbours": [{"element": "O", "count": 5, "mean_charge": -1.18, "in_the_perfect_crystal": -1.19}]}, "+2": {"guest": 1.32, "nearest_neighbours": [{"element": "O", "count": 5, "mean_charge": -1.24, "in_the_perfect_crystal": -1.19}]}, "+1": {"guest": 1.04, "nearest_neighbours": [{"element": "O", "count": 5, "mean_charge": -1.24, "in_the_perfect_crystal": -1.19}]}}}, "second_code": {"method": "Our DFT code repeated the stable states in r²SCAN as single points on VASP's structures and spins, with its own PAW files and its own energies of the elements. It then searched each for a lower electronic state, with the spin free and the atoms held. The structures, the band edges, any change in a larger supercell and any hydrogen-like estimate are taken from the first calculation, so those aren't checked.", "levels_above_valence_band": {"(+5/+4)": {"VASP_eV": 0.52, "dft_eV": 0.65, "difference_as_percent_of_the_gap": 3.6}, "(+4/+3)": {"VASP_eV": 1.11, "dft_eV": 1.21, "difference_as_percent_of_the_gap": 2.8}, "(+3/+2)": {"VASP_eV": 2.11, "dft_eV": 2.19, "difference_as_percent_of_the_gap": 2.3}, "(+2/+1)": {"VASP_eV": 3.02, "dft_eV": 3.11, "difference_as_percent_of_the_gap": 2.2}}, "formation_energy_from_the_elements_in_mid_gap": {"dft_eV": -1.77, "difference_as_percent": -16.0}, "search_by_charge": {"+5": "It found no state more than 0.05 eV lower.", "+4": "It found no state more than 0.05 eV lower.", "+3": "It found no state more than 0.05 eV lower.", "+2": "It found no state more than 0.05 eV lower.", "+1": "It found no state more than 0.05 eV lower."}}}, "HSE06": {"method": {"name": "HSE06 supercell at one k-point, with the atoms relaxed from where r²SCAN left them after a search in PBEsol, and also from where the other hybrid did, and corrected for its size, with r²SCAN's changes of energy in a larger supercell of 144 atoms", "program": "Our DFT code, after the semilocal runs in VASP 6.6.1, with our own scripts for the search, the relaxations and the size correction", "known_error": "As it's run here, against 9 measured levels of interstitials (all in Si or Ge), this method was 0.13 eV off on average, or 12% of the gap (28% at worst), where guessing mid-gap is 26% off. Any that it didn't find in the gap (2) count as at its edge. That missed our pass mark, since it lacked over a fifth of the levels. It gave no value for 1 more. The tests of the method as it's run here weren't blind: the calculation, and our rules for which values count, were refined after results on those cases had been seen, though nothing was fitted to them."}, "values": {"host_band_gap_eV": 3.67, "stable_charges": null, "transition_levels": [{"charges": "+5/+4", "above_valence_band_eV": 0.16, "below_conduction_band_eV": 3.51}, {"charges": "+4/+3", "above_valence_band_eV": 0.89, "below_conduction_band_eV": 2.78}, {"charges": "+3/+2", "above_valence_band_eV": 2.02, "below_conduction_band_eV": 1.65}, {"charges": "+2/+1", "above_valence_band_eV": null, "below_conduction_band_eV": null}, {"charges": "+1/0", "above_valence_band_eV": null, "below_conduction_band_eV": null}], "capture_of_a_carrier": {"charge_before": 2, "captures": "hole", "zero_phonon_line_eV": 2.02, "relaxation_energy_eV": 1.4, "mean_phonon_energy_meV": 63, "huang_rhys_factor": 22.1, "classical_barrier_to_nonradiative_capture_eV": 0.07, "emission_peak_if_radiative_eV": null, "emission_width_at_300_K_eV": null}}}, "DD-RSH-CAM": {"method": {"name": "DD-RSH-CAM supercell at one k-point, with the atoms relaxed from where r²SCAN left them after a search in PBEsol, and also from where the other hybrid did, and corrected for its size, with r²SCAN's changes of energy in a larger supercell of 144 atoms", "program": "Our DFT code, after the semilocal runs in VASP 6.6.1, with our own scripts for the search, the relaxations and the size correction", "known_error": "As it's run here, against 9 measured levels of interstitials (all in Si or Ge), this method was 0.23 eV off on average, or 20% of the gap (54% at worst), and mostly too high, where guessing mid-gap is 26% off. Any that it didn't find in the gap (2) count as at its edge. That missed our pass mark, since it lacked over a fifth of the levels. It gave no value for 1 more. The tests of the method as it's run here weren't blind: the calculation, and our rules for which values count, were refined after results on those cases had been seen, though nothing was fitted to them."}, "values": {"host_band_gap_eV": 4.66, "stable_charges": [5, 4, 3, 2, 1, 0], "further_charges_may_be_stable": true, "transition_levels": [{"charges": "+5/+4", "above_valence_band_eV": 0.34, "below_conduction_band_eV": 4.32}, {"charges": "+4/+3", "above_valence_band_eV": 1.15, "below_conduction_band_eV": 3.51}, {"charges": "+3/+2", "above_valence_band_eV": 2.35, "below_conduction_band_eV": 2.31}, {"charges": "+2/+1", "above_valence_band_eV": 4.3, "below_conduction_band_eV": 0.36}, {"charges": "+1/0", "above_valence_band_eV": null, "below_conduction_band_eV": null}], "capture_of_a_carrier": {"charge_before": 2, "captures": "hole", "zero_phonon_line_eV": 2.35, "relaxation_energy_eV": 1.4, "mean_phonon_energy_meV": 70, "huang_rhys_factor": 19.9, "classical_barrier_to_nonradiative_capture_eV": 0.16, "emission_peak_if_radiative_eV": 0.95, "emission_width_at_300_K_eV": 0.79}}}}, "formation_energy_from_the_elements_in_mid_gap": {"about": "The guest comes from its element at 0 K, and any atom that it replaces returns to its own, so no compound limits their chemical potentials. The Fermi level is in the middle of HSE06's gap, and each method has its own lowest charge there. The elements have r²SCAN's structures and magnetic orders in each method, but for weak moments and moves worth under 0.05 eV, and any change that r²SCAN found in a larger supercell is added in each. Unless it's noted otherwise, the r²SCAN and rev-vdW-DF2 values are VASP's, shifted by our DFT code's difference from it on single points in r²SCAN. The HSE06 value comes from the same code and supercells as its levels, with no dispersion forces. The rev-vdW-DF2 value comes from single points in VASP on r²SCAN's structures and spins, at each charge within 0.5 eV of the lowest in r²SCAN. HSE06's and rev-vdW-DF2's formation energies haven't been checked against measurements. The shift of VASP's values is 0.24 eV downwards.", "r²SCAN": {"program": "VASP, shifted towards our DFT code", "charge": 3, "energy_eV": -1.77}, "HSE06": {"no_value": "It isn't settled in this method."}, "rev-vdW-DF2": {"program": "VASP, shifted towards our DFT code", "charge": 3, "energy_eV": -1.17}, "agreement": {"on_the_sign": "they agree", "spread_eV": 0.6, "spread_as_percent_of_the_mean_size": 41}}, "explaining_quantities": {"about": "These are for the first supercell, and the charges that came out stable, except those whose energy is only an estimate. Each functional relaxes from the last one's structure, and stops once it's predicted to gain under 8 meV more (16 in r²SCAN, after its first step), so distances may be a few hundredths of an Å off its own minimum, or still the last one's. One k-point can split bonds that should be equal, by as much as 6% for a soft centre in a narrow gap, and so a splitting of that size doesn't show a real distortion. A guest's move off its site may be false too. Orbitals are Kohn–Sham ones at the supercell's one k-point, which misses the band edges, and count from that functional's own valence-band top with no correction for the cell's charge, so they aren't transition levels. The nearest atoms needn't all be bonded.", "host_band_edges_on_r²SCAN's_structure_with_the_mean_potentials_aligned": {"r²SCAN": {"valence_band_top_eV": 0.0, "conduction_band_bottom_eV": 2.51}, "HSE06": {"valence_band_top_eV": -0.63, "conduction_band_bottom_eV": 3.0}}, "host_static_permittivity_in_r²SCAN_principal_values": [27.2, 58.1, 58.1], "r²SCAN": {"moments_and_shares": "within VASP's atomic spheres", "by_charge": {"+5": {"is_settled": false, "no_atom_moved_in_this_functional": true, "nearest_atoms_Å": {"O": [1.69, 1.73, 1.73, 1.86, 1.86]}, "largest_move_of_a_host_atom_Å": 0.7, "the_cell's_moment_μB": 0, "highest_filled_orbital": {"eV": -0.1, "percent_on_the_guest": 4}, "lowest_empty_orbital": {"eV": 0.54, "percent_on_the_guest": 48}}, "+4": {"is_settled": false, "no_atom_moved_in_this_functional": true, "nearest_atoms_Å": {"O": [1.81, 1.81, 1.83, 1.85, 1.86]}, "largest_move_of_a_host_atom_Å": 0.56, "the_cell's_moment_μB": 3, "moment_on_the_guest_μB": 2.15, "highest_filled_orbital": {"eV": -0.04, "percent_on_the_guest": 49}, "lowest_empty_orbital": {"eV": 1.0, "percent_on_the_guest": 74}}, "+3": {"nearest_atoms_Å": {"O": [1.86, 1.86, 1.87, 1.87, 1.93]}, "largest_move_of_a_host_atom_Å": 0.43, "the_cell's_moment_μB": 2, "moment_on_the_guest_μB": 1.69, "highest_filled_orbital": {"eV": 0.61, "percent_on_the_guest": 72}, "lowest_empty_orbital": {"eV": 2.2, "percent_on_the_guest": 72}}, "+2": {"nearest_atoms_Å": {"O": [1.94, 1.94, 1.96, 2.03, 2.04]}, "largest_move_of_a_host_atom_Å": 0.23, "the_cell's_moment_μB": 3, "moment_on_the_guest_μB": 2.56, "highest_filled_orbital": {"eV": 1.12, "percent_on_the_guest": 80}, "lowest_empty_orbital": {"eV": 2.67, "percent_on_the_guest": 61}}, "+1": {"nearest_atoms_Å": {"O": [2.02, 2.02, 2.03, 2.03, 2.1]}, "largest_move_of_a_host_atom_Å": 0.13, "the_cell's_moment_μB": 2, "moment_on_the_guest_μB": 2.09, "highest_filled_orbital": {"eV": 2.31, "percent_on_the_guest": 79}, "lowest_empty_orbital": {"eV": 2.96, "percent_on_the_guest": 0}}}}, "HSE06": {"moments_and_shares": "Hirshfeld's and Voronoi's, in our DFT code", "by_charge": {"+5": {"is_settled": false, "nearest_atoms_Å": {"O": [1.76, 1.76, 1.82, 1.82, 1.96]}, "largest_move_of_a_host_atom_Å": 0.6, "the_cell's_moment_μB": 2, "moment_on_the_guest_μB": 2.37, "highest_filled_orbital": {"eV": -0.11, "percent_on_the_guest": 0}, "lowest_empty_orbital": {"eV": 1.86, "percent_on_the_guest": 2}}, "+4": {"is_settled": false, "nearest_atoms_Å": {"O": [1.79, 1.79, 1.8, 1.84, 1.85]}, "largest_move_of_a_host_atom_Å": 0.6, "the_cell's_moment_μB": 3, "moment_on_the_guest_μB": 2.29, "highest_filled_orbital": {"eV": -0.03, "percent_on_the_guest": 1}, "lowest_empty_orbital": {"eV": 2.77, "percent_on_the_guest": 72}}, "+3": {"is_settled": false, "nearest_atoms_Å": {"O": [1.85, 1.85, 1.86, 1.86, 1.95]}, "largest_move_of_a_host_atom_Å": 0.45, "the_cell's_moment_μB": 2, "moment_on_the_guest_μB": 1.74, "highest_filled_orbital": {"eV": -0.01, "percent_on_the_guest": 3}, "lowest_empty_orbital": {"eV": 3.89, "percent_on_the_guest": 51}}, "+2": {"is_settled": false, "nearest_atoms_Å": {"O": [1.97, 1.97, 1.98, 2.03, 2.04]}, "largest_move_of_a_host_atom_Å": 0.22, "the_cell's_moment_μB": 3, "moment_on_the_guest_μB": 2.63, "highest_filled_orbital": {"eV": 0.84, "percent_on_the_guest": 34}, "lowest_empty_orbital": {"eV": 4.13, "percent_on_the_guest": 2}}}}, "DD-RSH-CAM": {"moments_and_shares": "Hirshfeld's and Voronoi's, in our DFT code", "by_charge": {"+5": {"nearest_atoms_Å": {"O": [1.77, 1.77, 1.85, 1.85, 1.98]}, "largest_move_of_a_host_atom_Å": 0.63, "the_cell's_moment_μB": 2, "moment_on_the_guest_μB": 3.02, "highest_filled_orbital": {"eV": -0.11, "percent_on_the_guest": 0}, "lowest_empty_orbital": {"eV": 2.04, "percent_on_the_guest": 19}}, "+4": {"nearest_atoms_Å": {"O": [1.81, 1.81, 1.93, 1.94, 2.03]}, "largest_move_of_a_host_atom_Å": 0.55, "the_cell's_moment_μB": 5, "moment_on_the_guest_μB": 3.33, "highest_filled_orbital": {"eV": -0.12, "percent_on_the_guest": 0}, "lowest_empty_orbital": {"eV": 3.12, "percent_on_the_guest": 10}}, "+3": {"nearest_atoms_Å": {"O": [1.84, 1.84, 1.93, 1.93, 1.95]}, "largest_move_of_a_host_atom_Å": 0.5, "the_cell's_moment_μB": 4, "moment_on_the_guest_μB": 3.31, "highest_filled_orbital": {"eV": 0.04, "percent_on_the_guest": 1}, "lowest_empty_orbital": {"eV": 5.02, "percent_on_the_guest": 22}}, "+2": {"nearest_atoms_Å": {"O": [1.94, 2.0, 2.0, 2.0, 2.1]}, "largest_move_of_a_host_atom_Å": 0.2, "the_cell's_moment_μB": 3, "moment_on_the_guest_μB": 2.74, "highest_filled_orbital": {"eV": 0.33, "percent_on_the_guest": 19}, "lowest_empty_orbital": {"eV": 5.12, "percent_on_the_guest": 0}}, "+1": {"nearest_atoms_Å": {"O": [1.95, 1.98, 2.0, 2.01, 2.14]}, "largest_move_of_a_host_atom_Å": 0.19, "the_cell's_moment_μB": 2, "moment_on_the_guest_μB": 2.72, "highest_filled_orbital": {"eV": 2.78, "percent_on_the_guest": 2}, "lowest_empty_orbital": {"eV": 5.15, "percent_on_the_guest": 0}}}}}, "structure": {"host": {"relaxed_in": "r²SCAN", "relaxed_by": "our DFT code", "origin_choice": 2, "cell": {"a": 3.778, "c": 9.58}, "sites": [["Ti", "4a", 0, 0.75, 0.125], ["O", "8e", 0, 0.25, 0.0823]], "starting_structure": "a measured one from the Crystallography Open Database"}, "defect_in_r²SCAN": {"supercell_vectors_Å": [[0.0, 0.0, 9.58], [-7.555, 7.555, 0.0], [-9.444, -1.889, 4.79]], "the_16_nearest_atoms_from_the_guest_by_charge_Å": {"+5, not settled": [["O", 0.0, 0.0, -1.69], ["O", 0.0, 1.62, 0.6], ["O", 0.01, -1.62, 0.6], ["O", -1.85, 0.01, 0.09], ["O", 1.85, -0.01, 0.08], ["Ti", -2.09, 0.03, -1.97], ["Ti", 2.1, -0.04, -1.97], ["Ti", -2.06, -1.99, 0.39], ["Ti", 2.06, 1.99, 0.39], ["Ti", 2.06, -2.03, 0.41], ["Ti", -2.06, 2.03, 0.41], ["O", -1.95, -1.86, -1.56], ["O", 1.96, 1.86, -1.56], ["O", -1.96, 1.9, -1.56], ["O", 1.97, -1.9, -1.56], ["O", 0.01, 0.0, 3.18]], "+4, not settled": [["O", -1.8, 0.0, 0.13], ["O", 1.81, -0.01, 0.13], ["O", 0.0, 0.0, -1.83], ["O", 0.0, 1.72, 0.7], ["O", 0.0, -1.72, 0.7], ["Ti", -2.02, 0.02, -2.01], ["Ti", 2.02, -0.03, -2.01], ["Ti", 2.02, 2.02, 0.41], ["Ti", -2.01, -2.02, 0.41], ["Ti", 2.02, -2.04, 0.42], ["Ti", -2.03, 2.04, 0.42], ["O", 1.98, 1.86, -1.53], ["O", -1.97, -1.87, -1.54], ["O", -1.99, 1.88, -1.54], ["O", 1.99, -1.89, -1.54], ["O", 0.02, 0.0, 3.16]], "+3": [["O", 0.0, 1.71, 0.74], ["O", 0.0, -1.71, 0.75], ["O", -1.87, 0.0, 0.1], ["O", 1.87, -0.01, 0.1], ["O", 0.0, 0.0, -1.93], ["Ti", -1.97, 0.02, -1.97], ["Ti", 1.97, -0.02, -1.97], ["Ti", -2.01, -1.99, 0.44], ["Ti", 2.01, 1.99, 0.45], ["Ti", -2.01, 2.01, 0.45], ["Ti", 2.02, -2.01, 0.45], ["O", -1.95, -1.88, -1.52], ["O", 1.96, 1.88, -1.52], ["O", -1.96, 1.89, -1.52], ["O", 1.98, -1.9, -1.52], ["O", 0.01, 0.0, 3.23]], "+2": [["O", 0.0, 1.7, 0.94], ["O", 0.01, -1.7, 0.94], ["O", 0.01, -0.01, -1.96], ["O", -2.02, 0.0, 0.22], ["O", 2.02, -0.01, 0.22], ["Ti", -1.97, 0.0, -1.81], ["Ti", 1.99, -0.01, -1.81], ["Ti", -1.98, -1.95, 0.61], ["Ti", 1.99, 1.94, 0.61], ["Ti", -1.99, 1.95, 0.61], ["Ti", 2.0, -1.96, 0.61], ["O", -1.9, -1.89, -1.37], ["O", -1.92, 1.89, -1.37], ["O", 1.93, 1.88, -1.37], ["O", 1.95, -1.9, -1.37], ["O", 0.02, -0.01, 3.43]], "+1": [["O", -2.01, -0.01, 0.19], ["O", 0.01, 1.79, 0.93], ["O", 2.02, -0.01, 0.19], ["O", 0.02, -1.8, 0.93], ["O", 0.02, -0.02, -2.1], ["Ti", -1.92, 0.0, -1.85], ["Ti", 1.96, -0.02, -1.85], ["Ti", -1.93, -1.95, 0.57], ["Ti", -1.95, 1.94, 0.58], ["Ti", 1.96, 1.93, 0.58], ["Ti", 1.97, -1.96, 0.57], ["O", -1.9, 1.89, -1.42], ["O", -1.89, -1.9, -1.42], ["O", 1.93, 1.88, -1.41], ["O", 1.95, -1.9, -1.42], ["O", 0.03, -0.01, 3.39]]}}}, "notes": {"on all the methods": ["Charges from +5 to +1 were calculated, in a supercell of 72 atoms whose images lie 9.6 Å apart. There, at one mean-value k-point, away from Γ, VASP relaxed 96 defect structures with PBEsol, and then, with r²SCAN, the best at each charge that the defect held. A relaxation stops, often at its first step in the second functional, once it is predicted to gain under 4 meV more in the first or 8 meV in the second (16 after its first step), and that gain is counted. One that runs out of steps may have up to 50 meV left. The size correction (after Kumagai and Oba) uses a static permittivity of 27 to 58 by axis. Of the structures in PBEsol, 60 began from random places, at charges of +5, +4, +3, +2 and +1. Where PBEsol left other forms near the best there, the lowest few were relaxed in r²SCAN too. That stage found no clearly lower state that is counted.", "Only its likeliest places and some random ones were calculated, so a lower one may have been missed.", "A guest that takes a host atom's site, and leaves that atom between the others, can count as this defect too, but the search often misses such forms. The values aren't compared with those of the two as separate defects, which may cost less.", "Only the nearest neighbours are listed, so longer bonds may be left out.", "Every value leaves out spin–orbit coupling, which in r²SCAN hardly changes the host's gap.", "The host was relaxed with its symmetry kept. On a coarser k-mesh that both codes took, VASP's gap with the supercell's PAW files differs from our DFT code's in HSE06 by −0.082 eV (−2.3%), and in DD-RSH-CAM by −0.095 eV (−2.1%). The conduction-band bottom is set by our DFT code's gap, so depths below it from VASP's cells would change by as much against VASP's own.", "DD-RSH-CAM's share of exact exchange comes from the electronic permittivity in r²SCAN, and wasn't made self-consistent. Fitted to the screening in the random-phase approximation on r²SCAN's bands, its inverse range is 1.39 Å⁻¹.", "The search can still miss a lower structure. In 91 settled defects of a random sample, twelve further random starting structures at each charge that they held lowered the least energy at some Fermi level by over 0.1 eV in 11, in r²SCAN's first supercell. The median of those falls was 0.4 eV (17% of the gap), and the largest 1.9 eV. Counting unstable charges too, 27 of 424 states fell by over 0.1 eV. This record's values include no such further random structures.", "To scale any error here, 0.1 eV is 2.8% of this crystal's gap in HSE06. The tests and other runs of ours that the methods' notes cite mostly used earlier builds of the programs."], "on r²SCAN": ["Aligned by the mean electrostatic potential, HSE06's valence-band top lies 0.63 eV below r²SCAN's, and its conduction-band bottom 0.49 eV above r²SCAN's, whose gap is 2.51 eV with the supercell's settings. Unless it is said below, a deep level stays put while those edges move, so its depth changes by that edge's shift.", "With r²SCAN, VASP also relaxed the states that are stable or nearly so in a larger supercell, of 144 atoms whose images lie 12.2 Å apart, and corrected them likewise. That changed their energies by +0.21 eV at +5, +0.12 eV at +4, +0.06 eV at +3, +0.01 eV at +2 and +0.02 eV at +1. The results include those changes, while the structures and the relaxation that follows a capture are the first cell's. Any other charge takes the change of the nearest one that was repeated. Counting from the valence-band top, the first cell alone gave (+5/+4) at 0.61 eV; (+4/+3) at 1.17 eV; (+3/+2) at 2.17 eV; (+2/+1) at 3.02 eV; (+1/0) not settled.", "The level (+1/0) isn't given: a further electron may well be held like the one before it, but this method can't show how deeply. It isn't known whether the defect can turn negative.", "At a charge of +3, with two unpaired electrons and 79% of the atoms' spin on one Co, it has 5 O at 1.86 to 1.93 Å. At a charge of +2, with three unpaired electrons and 83% of the atoms' spin on one Co, it has 5 O at 1.94 to 2.04 Å. At a charge of +4, with three unpaired electrons and 74% of the atoms' spin on one Co, it has 5 O at 1.81 to 1.86 Å. At a charge of +1, with two unpaired electrons and 79% of the atoms' spin on one Co, it has 5 O at 2.02 to 2.10 Å. At a charge of +5, it has 5 O at 1.69 to 1.86 Å.", "At a charge of +2 the defect can capture a hole from the valence-band top, which frees 2.11 eV. The atoms then move, by 2.2 amu^½ Å in mass-weighted distance, and give 1.14 eV to phonons, so the emission peaks at 0.97 eV. Of that relaxation, 0.37 eV is the correction for the cell's size, mostly for the ions' polarisation beyond it. The motion and its forces are only those within the cell. By the forces that set off that motion, the phonons' mean energy is 60 meV, and so the Huang–Rhys factor is 19. That makes the band 0.62 eV wide at half its height in the cold, and 0.68 eV at 300 K. The two states' parabolas cross 0.21 eV up, which is the classical barrier to capture without light. Any error in HSE06's gap passes into these energies. Stiff modes rule the phonons' mean energy, so the Huang–Rhys factor is a lower bound. This isn't the light of a transition within Co's own d or f shells, which wasn't calculated. The hole is taken from its band's edge, though by this method it first traps itself in this crystal, by 0.35 eV, which would lower the zero-phonon line by as much. In our tests of an earlier version of this method in GaN, emission peaks were 0.15 to 0.9 eV too low, or 4 to 26% of its gap.", "Where Co has a partly filled d or f shell, its levels are less sure, since r²SCAN misplaces such a shell. The spin isn't settled, since in the first supercell, with two unpaired electrons the charge of +5 lies only about 0.10 eV higher than with none; and with one unpaired electron the charge of +4 lies only about 0.03 eV higher than with three. At a charge of +5 the correction for the cell's size is 1.6 eV. It takes the charge as a point, and hasn't been tested here at so high a charge, so what rests on that state is less sure than usual.", "These numbers aren't settled, and are only for information. With the Fermi level at the valence-band top, the formation energy came out at 1.55 eV or less at a charge of 0. A bound isn't a run's energy, but that of the next charge with a weakly bound carrier added.", "With the Fermi level less than 2.55 eV above the valence-band top its energy is below zero, so it would form until it had pushed the Fermi level back.", "The size correction reaches 1.6 eV in the first supercell, so the energy at a charge of +5 is less sure. The level (+5/+4) lies inside r²SCAN's own valence band, and would leave the gap if it moved with that edge to HSE06's. In such a compound of Ti, HSE06's gap may be too wide as well as too narrow, and the levels' depths err with it. The edges' error also passes into the formation energies of charged states, and of those with a shallow or localised carrier.", "The chemical potentials rest on energies at 0 K in r²SCAN, by our DFT code, of the elements, the host and any competing phases, each relaxed within its symmetry and searched for lower magnetic states in small cells. Those phases were picked from lists of known and predicted crystals by earlier calculations and learned potentials' estimates, so one may have been missed. Unmeasured cells that seem to be only the host with a little of the guest weren't counted.", "No charge more positive than +5 was calculated, though it may reach one, so a level may be missing, and the formation energy too high."], "on HSE06": ["Our DFT code then relaxed the perfect cell and 14 of the defect's structures in HSE06, on the same lattice. The perfect cell's atoms moved by up to 0.01 Å, which gained 0.06 eV, and the defect's structures were given the same moves beforehand. The valence-band top and the gap of 3.67 eV are HSE06's by our DFT code for the crystal's own cell, whose atoms were relaxed likewise, but on a k-mesh and with its symmetry kept. That widened the gap by 0.04 eV.", "At each structure's end our DFT code searched for a lower electronic state, with the net spin free. The atoms were held in that search, so it can miss a state that is lower only once they have moved. For the states that count it found none more than 0.03 eV lower.", "At a charge of +5 the defect was also relaxed from the structure and spin that it has in DD-RSH-CAM, which gave the state that counts, whose gain on relaxing is from there. At a charge of +4 the defect was also relaxed from the structure and spin that it has in DD-RSH-CAM, which gave no clearly lower state that it holds tightly. At a charge of +3 the defect was also relaxed from the structure and spin that it has in DD-RSH-CAM, which gave no clearly lower state that it holds tightly.", "With r²SCAN, VASP also relaxed the states that are stable or nearly so in a larger supercell, of 144 atoms whose images lie 12.2 Å apart, and corrected them likewise. That changed their energies by +0.21 eV at +5, +0.12 eV at +4, +0.06 eV at +3, +0.01 eV at +2 and +0.02 eV at +1. HSE06 wasn't run in that cell, and its energies at those charges are given the same changes. Any other charge takes the change of the nearest one that was repeated.", "As the Fermi level rises through the gap, the defect's charge seems to go from +5 to +4, then +3, then +2, then +1, then 0. (+5/+4) lies 0.16 eV above the valence-band top and 3.51 eV below the conduction-band bottom. (+4/+3) lies 0.89 eV above the valence-band top and 2.78 eV below the conduction-band bottom. (+3/+2) lies 2.02 eV above the valence-band top and 1.65 eV below the conduction-band bottom. (+2/+1) isn't settled: at a charge of +1, a further electron may well be held like the one before it, but this method can't show by how much. (+1/0) isn't settled: at a charge of +1, a further electron may well be held like the one before it, but this method can't show by how much. It isn't known whether the defect can turn negative.", "Counting from the valence-band top, the study from r²SCAN's energies, in HSE06's gap of 3.63 eV on r²SCAN's structure, has (+5/+4) at 0.52 eV; (+4/+3) at 1.11 eV; (+3/+2) at 2.11 eV; (+2/+1) at 3.02 eV; (+1/0) not settled.", "At a charge of +3, with two unpaired electrons and 80% of the atoms' spin on one Co, it has 5 O at 1.85 to 1.95 Å. At a charge of +4, with three unpaired electrons and 76% of the atoms' spin on one Co, it has 5 O at 1.79 to 1.85 Å. At a charge of +2, with three unpaired electrons and 87% of the atoms' spin on one Co, it has 5 O at 1.97 to 2.04 Å. At a charge of +5, with two unpaired electrons and 62% of the atoms' spin on one Co, it has 5 O at 1.76 to 1.96 Å.", "The defect's own relaxation in HSE06 gained 0.05 eV at +5, 0.06 eV at +4, 0.03 eV at +3, 0.05 eV at +2 and 0.03 eV at +1.", "At a charge of +2 the defect can capture a hole from the valence-band top, which frees 2.02 eV. The atoms then move, by 2.3 amu^½ Å in mass-weighted distance, and give 1.40 eV to phonons, so the emission peaks at 0.63 eV. Of that relaxation, 0.39 eV is the correction for the cell's size, mostly for the ions' polarisation beyond it. The motion and its forces are only those within the cell. By the forces that set off that motion, the phonons' mean energy is 63 meV, and so the Huang–Rhys factor is 22. That makes the band 0.70 eV wide at half its height in the cold, and 0.76 eV at 300 K. The two states' parabolas cross 0.07 eV up, which is the classical barrier to capture without light. Any error in HSE06's gap passes into these energies. Stiff modes rule the phonons' mean energy, so the Huang–Rhys factor is a lower bound. This isn't the light of a transition within Co's own d or f shells, which wasn't calculated. By these energies so much of what the capture frees goes to phonons that it would hardly give light, so its peak and width are only for information. This hybrid's light, as it's calculated here, wasn't checked against measurement.", "Where Co has a partly filled d or f shell, its levels are less sure, since its starting structures and spins come from semilocal functionals, and a hybrid too can misplace such a shell. That near the valence-band top, and at so high a charge, (+5/+4) may not lie in the gap at all, given the error of the correction for the cell's size. At a charge of +5 the correction for the cell's size is 0.7 eV. It takes the charge as a point, and hasn't been tested here at so high a charge, so what rests on that state is less sure than usual.", "These further numbers aren't settled. By HSE06's own states, at +5, +4, +3, +2 and +1, (+2/+1) lies 0.02 eV inside the conduction band.", "In such a compound of Ti, HSE06's gap may be too wide as well as too narrow, and the levels' depths err with it.", "The search can miss holes that are trapped on separate anions, and the hybrid was given a further start for them only where its notes say so, on one choice of atoms. So a state with several holes may lie lower than any here, by some tenths of an eV or more, which would move or add levels on the valence band's side."], "on DD-RSH-CAM": ["Our DFT code then relaxed the perfect cell and 13 of the defect's structures in DD-RSH-CAM, on the same lattice. The perfect cell's atoms moved by up to 0.03 Å, which gained 0.21 eV, and the defect's structures were given the same moves beforehand. The valence-band top and the gap of 4.66 eV are DD-RSH-CAM's by our DFT code for the crystal's own cell, whose atoms were relaxed likewise, but on a k-mesh and with its symmetry kept. That widened the gap by 0.09 eV. DD-RSH-CAM's share of exact exchange falls from 100% at short range to 17% at long range, which is the inverse of the crystal's electronic permittivity, and is half way between at 0.3 Å. Where a band edge is made of d levels whose shell isn't full, DD-RSH-CAM's gap can be far too wide: by 1 to 3 eV in the monoxides from MnO to NiO (Liu et al., 2020, J. Phys.: Condens. Matter 32, 015502). In our tests it is 0.7 eV too wide in TiO₂, whose shell is empty, and in LiCoO₂, whose cobalt has no moment, it is 6.5 eV where HSE06 gives 4.2.", "At each structure's end our DFT code searched for a lower electronic state, with the net spin free. The atoms were held in that search, so it can miss a state that is lower only once they have moved. At a charge of +4 the state that counts is that search's, with five unpaired electrons, and lies 0.54 eV below the state with one unpaired electron from which the search began, which is part of its gain on relaxing. At a charge of +3 the state that counts is that search's, with four unpaired electrons, and lies 0.56 eV below the state with two unpaired electrons from which the search began, which is part of its gain on relaxing.", "At a charge of +5 the defect was also relaxed from the structure and spin that it has in HSE06, which gave no clearly lower state that it holds tightly. At a charge of +3 the defect was also relaxed from the structure and spin that it has in HSE06, which gave no clearly lower state that it holds tightly.", "With r²SCAN, VASP also relaxed the states that are stable or nearly so in a larger supercell, of 144 atoms whose images lie 12.2 Å apart, and corrected them likewise. That changed their energies by +0.21 eV at +5, +0.12 eV at +4, +0.06 eV at +3, +0.01 eV at +2 and +0.02 eV at +1. DD-RSH-CAM wasn't run in that cell, and its energies at those charges are given the same changes. Any other charge takes the change of the nearest one that was repeated.", "As the Fermi level rises through the gap, the defect's charge goes from +5 to +4, then +3, then +2, then +1, then 0. (+5/+4) lies 0.34 eV above the valence-band top and 4.32 eV below the conduction-band bottom. (+4/+3) lies 1.15 eV above the valence-band top and 3.51 eV below the conduction-band bottom. (+3/+2) lies 2.35 eV above the valence-band top and 2.31 eV below the conduction-band bottom. (+2/+1) lies 4.30 eV above the valence-band top and 0.36 eV below the conduction-band bottom. (+1/0) isn't settled: at a charge of 0, a further electron may well be held like the one before it, but this method can't show by how much. It isn't known whether the defect can turn negative.", "Counting from the valence-band top, the study from r²SCAN's energies, in HSE06's gap of 3.6 eV, has (+5/+4) at 0.52 eV; (+4/+3) at 1.11 eV; (+3/+2) at 2.11 eV; (+2/+1) at 3.02 eV; (+1/0) not settled.", "At a charge of +3, with four unpaired electrons and 83% of the atoms' spin on one Co, it has 5 O at 1.84 to 1.95 Å. At a charge of +4, with five unpaired electrons and 66% of the atoms' spin on one Co, it has 5 O at 1.81 to 2.03 Å. At a charge of +2, with three unpaired electrons and 91% of the atoms' spin on one Co, it has 5 O at 1.94 to 2.10 Å. At a charge of +5, with two unpaired electrons and 66% of the atoms' spin on one Co, it has 5 O at 1.77 to 1.98 Å. At a charge of +1, with two unpaired electrons and 70% of the atoms' spin on one Co, it has 5 O at 1.95 to 2.14 Å.", "The defect's own relaxation in DD-RSH-CAM gained 0.73 eV at +5, 1.39 eV at +4, 0.66 eV at +3, 0.14 eV at +2 and 0.77 eV at +1.", "At a charge of +2 the defect can capture a hole from the valence-band top, which frees 2.35 eV. The atoms then move, by 2.4 amu^½ Å in mass-weighted distance, and give 1.40 eV to phonons, so the emission peaks at 0.95 eV. Of that relaxation, 0.42 eV is the correction for the cell's size, mostly for the ions' polarisation beyond it. The motion and its forces are only those within the cell. By the forces that set off that motion, the phonons' mean energy is 70 meV, and so the Huang–Rhys factor is 20. That makes the band 0.74 eV wide at half its height in the cold, and 0.79 eV at 300 K. The two states' parabolas cross 0.16 eV up, which is the classical barrier to capture without light. Any error in DD-RSH-CAM's gap passes into these energies. Stiff modes rule the phonons' mean energy, so the Huang–Rhys factor is a lower bound. This isn't the light of a transition within Co's own d or f shells, which wasn't calculated. This hybrid's light, as it's calculated here, wasn't checked against measurement.", "Where Co has a partly filled d or f shell, its levels are less sure, since its starting structures and spins come from semilocal functionals, and a hybrid too can misplace such a shell. At a charge of +5 the correction for the cell's size is 0.9 eV. It takes the charge as a point, and hasn't been tested here at so high a charge, so what rests on that state is less sure than usual.", "The search can miss holes that are trapped on separate anions, and the hybrid was given a further start for them only where its notes say so, on one choice of atoms. So a state with several holes may lie lower than any here, by some tenths of an eV or more, which would move or add levels on the valence band's side."]}, "run_times": ["HSE06 single point, with a search for lower states, in our DFT code (72 atoms): 13 s on one H200.", "HSE06 relaxation, with a search for lower states, in our DFT code (72 atoms): 12 s on one H200.", "HSE06 band edges of the host in our DFT code (6 atoms): 8 s on 16 vCPUs (AMD EPYC).", "HSE06 relaxation of the host's own cell in our DFT code (6 atoms): 70 s on 8 vCPUs (Intel Xeon).", "HSE06 band edges of the host in our DFT code (6 atoms): 18 s on 8 vCPUs (AMD EPYC).", "HSE06 relaxation, with a search for lower states, in our DFT code, 14 runs (73 atoms): 918 to 6,848 s each on 8 vCPUs (AMD EPYC, Intel Xeon).", "DD-RSH-CAM single point, with a search for lower states, in our DFT code (72 atoms): 23 s on one H200.", "DD-RSH-CAM relaxation, with a search for lower states, in our DFT code (72 atoms): 13 s on one H200.", "DD-RSH-CAM band edges of the host in our DFT code (6 atoms): 13 s on 16 vCPUs (AMD EPYC).", "DD-RSH-CAM relaxation of the host's own cell in our DFT code (6 atoms): 35 s on 8 vCPUs (AMD EPYC).", "DD-RSH-CAM band edges of the host in our DFT code (6 atoms): 32 s on 8 vCPUs (AMD EPYC).", "DD-RSH-CAM relaxation, with a search for lower states, in our DFT code, 13 runs (73 atoms): 1,872 to 21,349 s each on 8 vCPUs (AMD EPYC, Intel Xeon).", "HSE06 single point, with a search for lower states, in our DFT code (73 atoms): 784 s on 8 vCPUs (Intel Xeon).", "DD-RSH-CAM single point, with a search for lower states, in our DFT code (73 atoms): 1,492 s on 8 vCPUs (AMD EPYC).", "HSE06 single point of a reference in our DFT code (2 atoms): 372 s on 8 vCPUs (AMD EPYC).", "r²SCAN single point, with a search for lower states, in our DFT code, 6 runs (72 to 73 atoms): 39 to 423 s each on 8 vCPUs (AMD EPYC, Intel Xeon).", "r²SCAN single point of a reference in our DFT code (2 atoms): 17 s on 8 vCPUs (AMD EPYC)."]}